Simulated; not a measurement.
{"formula": "SrLa12Co6", "space_group": "Im-3", "property": "orbital make-up of the electronic states", "method": {"name": "r²SCAN, with Löwdin's projections of the states", "program": "our DFT code", "known_error": "In our tests on 61 crystals, our DFT code and VASP agreed within 0.05 eV on a centre and 1 point on a share nine times in ten, but another choice of orbitals often changes a share by 10 to 60% of itself, and typically moves a centre by 0.1 eV, or by 0.3 for an early metal's d and 0.7 for a metal's p."}, "notes": ["Our DFT code projects the states on free atoms' orbitals, made orthogonal by Löwdin's method, and our own script averages over energy, so counts and shares are approximate.", "A shell's centre is the mean energy of the middle 80% of its filled states, over all its element's atoms, and its marks are the means around their 10% and 90% points. Its count includes its share of the bonds, so a formally empty shell has one too.", "Energies are from the Fermi level, and states are counted down to −12 eV, or −17 for La 5d. A shell may have gaps between its marks, so its centre is a mean and needn't be a level. Weight in a distant band can pull a mark far out, and the centre too.", "Densities of states are of both spins, and are converged to about 5%, except beside narrow peaks and in dips. Those at the Fermi level are averaged over about 0.1 eV, so beside a steep edge they take in its tail.", "The rest of the states lies in shells that aren't named, such as most elements' outer s, or in no orbital, as between the atoms. Most metals' empty p shells aren't projected on, so their neighbours' counts and shares take in part of that weight.", "The empty d shell of Sr is projected on for the shares, and not for the counts.", "The d shells of Sr and La are wide enough to take in part of the neighbours' states, so their weight in the filled states and at the Fermi level can be too high.", "The f shell of La is empty in the free atom, so its count is mixed in from other states, and its weight in the filled states and at the Fermi level depends much on the projection.", "The remaining notes are on the crystal's structure and ground state.", "r²SCAN puts the magnetic metals Cr, Fe and Co too low in energy beside many of their compounds, so one that has been made can seem unstable, most of all where that element is among its competing phases.", "r²SCAN can give a metal moments that are too large, or that the real one lacks, and can choose the wrong order."], "caution": "The crystal's structure or ground state is in some doubt; see the notes after the results.", "structure": {"cell": {"a": 10.387}, "sites": [["Sr", "2a", 0, 0, 0], ["La", "24g", 0, 0.1989, 0.3213], ["Co", "12e", 0.1106, 0, 0.5]], "relaxed_in": "r²SCAN", "starting_structure": "a guess, made by putting other elements into a known structure and scaling its cell"}, "values": {"filled_shells": {"La 5d": {"electrons_per_atom": 2.3, "centre_eV": -1.42, "lower_mark_eV": -2.8, "upper_mark_eV": -0.3}, "La 4f": {"electrons_per_atom": 0.2, "centre_eV": -1.25, "lower_mark_eV": -2.5, "upper_mark_eV": -0.2}, "Co 3d": {"electrons_per_atom": 7.9, "centre_eV": -1.7, "lower_mark_eV": -2.7, "upper_mark_eV": -0.7}}, "states_at_the_fermi_level_per_eV_per_atom": 0.78, "mean_states_per_eV_per_atom_in_ranges_from_the_fermi_level": {"−1.5 to 0 eV": 1.44, "−0.3 to 0 eV": 0.95, "0 to 0.3 eV": 0.84, "0 to 1.5 eV": 1.37}, "shares_at_the_fermi_level_percent": {"La 5d": 54, "Co 3d": 19, "Sr 4d": 7, "La 4f": 5, "the rest": 14}, "states_at_the_fermi_level_per_eV_per_atom_of_its_element": {"Sr 4d": 1.02, "La 5d": 0.67, "La 4f": 0.067, "Co 3d": 0.48}}, "ground_state": {"method": "r²SCAN", "program": "our DFT code", "energy_above_hull_meV_per_atom": 90, "magnetic_order": "ferrimagnetic", "kind_of_order_is_decided_in_this_method": false}, "notes_on_the_results": {"notes": ["Within 1.5 eV of the Fermi level the density of states, per eV and atom and averaged over about 0.1 eV, is highest (2.24) at −1.30 eV. It stays above half of that from −2.83 to −0.48 eV, which reaches beyond those 1.5 eV. Within 1.5 eV of the Fermi level it is lowest (0.77) at +0.05 eV.", "The remaining notes are on the crystal's structure and ground state.", "The magnetic order is undecided, since the lowest states are too close to rank with confidence."]}, "run_times": {"this_property": ["Our DFT code, r²SCAN single point with density of states, 2 runs (19 atoms, 5×5×5 k-mesh, 9×9×9 k-mesh for the density of states, spin-polarised): 8.9 to 12 min each on 16 vCPUs (Intel Xeon).", "Of these, the runs added for the analysis of the shells (methods run: r²SCAN) used 3.1 vCPU-hours.", "Of these, the runs added for the analysis of the Fermi level (methods run: r²SCAN) used 2.4 vCPU-hours.", "A calculation may also rest on runs that weren't added for it."]}}